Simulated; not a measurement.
{"formula": "La3Fe2Si4", "space_group": "C2/m", "property": "altermagnetism and spin splitting", "method": {"name": "r²SCAN", "program": "dft", "known_error": "Its classing of a given order agreed with a second analysis for all 137 antiferromagnets in our tests, so it is as sure as the calculated order and structure."}, "notes": ["In the calculated order, spins are opposed in all of the Fe–Fe pairs at 3.12 Å and in none at 4.12 Å. The real crystal's pattern can be another.", "The remaining notes are on the crystal's structure and ground state.", "r²SCAN puts the magnetic metals Cr, Fe and Co too low in energy beside many of their compounds, so one that has been made can seem unstable, most of all where that element is among its competing phases.", "r²SCAN can give a metal moments that are too large, or that the real one lacks, and can choose the wrong order."], "values": {"is_altermagnet": false, "largest_spin_moment_within_a_sphere_μB": 2.33}, "structure": {"cell": {"a": 11.708, "b": 4.122, "c": 8.369, "beta": 109.48}, "sites": [["La", "2a", 0, 0, 0], ["La", "4i", 0.3915, 0, 0.3173], ["Fe", "4i", 0.2971, 0, 0.6471], ["Si", "4i", 0.1224, 0, 0.399], ["Si", "4i", 0.2774, 0, 0.9288]], "relaxed_in": "r²SCAN", "starting_structure": "a guess, made by putting other elements into a structure that a learned potential had relaxed, and scaling its cell"}, "ground_state": {"method": "r²SCAN", "program": "dft", "energy_above_hull_meV_per_atom": 78, "magnetic_order": "antiferromagnetic"}, "notes_on_the_results": {"notes": ["It isn't an altermagnet, since a translation takes one spin's atoms to the other's, which makes the two spins' bands the same at every k-point. None of the orders that were searched is one."]}}